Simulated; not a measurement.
{"formula": "PbNp2O8", "space_group": "C2/m", "property": "electric field gradients and quadrupole couplings", "method": {"name": "r²SCAN", "program": "dft", "known_error": "In our tests on 74 crystals, 83 quadrupole couplings of various elements lay typically 10% from the measured ones, and within 25% four times in five, though small ones can be far off."}, "notes": ["The gradients are for atoms at rest. Vzz is the tensor's principal value of largest size. A coupling is the size of eQVzz/h, for the isotope's tabulated quadrupole moment Q (Stone, IAEA, INDC(NDS)-0833, 2021). A site's number counts its element's sites in the structure's order. The gradients are calculated with harder PAW data than usual, which can change the gradients at elements other than Np by about a tenth.", "Spin–orbit coupling is left out, which can move the gradients at and beside Pb and Np. In our tests it moved some heavy elements' by next to nothing, and Bi's in Bi₂Se₃ by over half.", "The remaining notes are on the crystal's structure and ground state.", "The ground state's two gaps alone don't show whether spin–orbit coupling has inverted the bands.", "Where empty 5f levels set the gap, that in r²SCAN can be far narrower than a hybrid functional's, and we haven't tested it against measurement.", "With spin–orbit coupling a gap in r²SCAN is usually too narrow, unless the bands are inverted, so it needn't be nearer the real one than the gap without."], "caution": "Some of these results are doubtful; see the notes after them.", "structure": {"cell": {"a": 9.296, "b": 6.791, "c": 5.735, "beta": 102.6}, "sites": [["Pb", "2a", 0, 0, 0], ["Np", "4i", 0.2972, 0, 0.5407], ["O", "4i", 0.2077, 0, 0.7899], ["O", "4i", 0.3948, 0, 0.3007], ["O", "8j", 0.1375, 0.2034, 0.3429]], "relaxed_in": "r²SCAN", "starting_structure": "a calculated one from the Alexandria database"}, "values": {"sites": {"Pb": {"Vzz_1e21_V_per_m2": -16.9, "asymmetry": 0.09}, "Np": {"Vzz_1e21_V_per_m2": -113, "asymmetry": 0.96, "Vzz_axis": "along b"}, "O1": {"Vzz_1e21_V_per_m2": 4.52, "asymmetry": 0.38, "isotope": "17O", "quadrupole_coupling_size_MHz": 2.8, "highest_NQR_line_MHz": 0.817}, "O2": {"Vzz_1e21_V_per_m2": 3.4, "asymmetry": 0.72, "isotope": "17O", "quadrupole_coupling_size_MHz": 2.11, "highest_NQR_line_MHz": 0.583}, "O3": {"Vzz_1e21_V_per_m2": -4.43, "asymmetry": 0.53, "isotope": "17O", "quadrupole_coupling_size_MHz": 2.74, "highest_NQR_line_MHz": 0.783}}}, "ground_state": {"method": "r²SCAN", "program": "dft", "energy_above_hull_meV_per_atom": 125, "magnetic_order": "none"}, "notes_on_the_results": {"notes": ["Where the asymmetry is near 1, Vzz's sign and axis say little."]}, "run_times": {"this_property": ["r²SCAN single point with electric field gradients (11 atoms, 245 k-points, 800 eV cutoff): 1.7 min on 4 vCPUs (Intel Xeon)."]}}